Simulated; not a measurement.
{"formula": "Pd14SbAs", "space_group": "Amm2", "property": "plasma frequency and Fermi velocity", "method": {"name": "r²SCAN", "program": "The DFT code and BoltzTraP2 26.3.1", "known_error": "In our tests on 28 metals, its plasma frequencies missed the measured ones by 13% in the median and were mostly too high, most of all in the magnets Fe and FeSn, at 1.7 and 2.6 times the measured."}, "notes": ["BoltzTraP2 interpolated the bands from 2457 irreducible k-points. The sums over the Fermi surface are at 300 K, without spin–orbit coupling. The plasma frequency is Drude's, unscreened. All electrons are taken to have one mean free path λ, which isn't calculated. Correlations that make electrons heavier are left out."], "values": {"plasma_frequency_eV": 3.29, "rms_fermi_velocity_1e5_m_per_s": 2.72, "resistivity_times_mean_free_path_1e-16_ohm_m2": 14.1, "lowest_plasma_frequency_eV": 3.14, "highest_plasma_frequency_eV": 3.46, "resistivity_times_mean_free_path_along_best_axis_1e-16_ohm_m2": 13.2, "resistivity_times_mean_free_path_along_worst_axis_1e-16_ohm_m2": 15.1}, "structure": {"cell": {"a": 7.43, "b": 8.142, "c": 8.097}, "sites": [["Pd", "2a", 0, 0, 0], ["Pd", "2a", 0, 0, 0.4742], ["Pd", "4c", 0.2266, 0, 0.7349], ["Pd", "4c", 0.2824, 0, 0.2447], ["Pd", "4d", 0, 0.2397, 0.2358], ["Pd", "4e", 0.5, 0.2219, 0.7288], ["Pd", "8f", 0.2535, 0.2498, 0.4844], ["Sb", "2b", 0.5, 0, 0.9796], ["As", "2b", 0.5, 0, 0.4973]], "relaxed_in": "r²SCAN", "starting_structure": "a calculated one from the Alexandria database"}, "ground_state": {"method": "r²SCAN", "program": "dft", "energy_above_hull_meV_per_atom": 60, "magnetic_order": "none"}, "notes_on_the_results": {"notes": ["The plasma frequency is 3.46 eV along c, 3.26 along a and 3.14 along b, with a root mean square of 3.29. On their own k-mesh, these sums have 0.86 states per eV and atom at the Fermi level.", "The resistivity times λ is 13.2 × 10⁻¹⁶ Ω m² along c, 14.1 along a and 15.1 along b, with a harmonic mean of 14.1."]}, "run_times": {"this_property": ["r²SCAN single point with band energies, 14 runs (16 atoms, 192 k-points): from 35 s (bands at 63 k-points) to 3.6 min (bands at 492 k-points) on 16 vCPUs (Intel Xeon), summing to 29 min.", "BoltzTraP2, band interpolation and Boltzmann transport, 5 runs (16 atoms, 14 bands): from 5 s (63 irreducible k-points) to 45 s (2,457 irreducible k-points) on 4 vCPUs (AMD EPYC), summing to 72 s.", "Together these used 7.8 vCPU-hours."]}}